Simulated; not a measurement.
{"formula": "BaAu2SiS4", "space_group": "I222", "property": "band gap under pressure", "method": {"name": "r²SCAN+rVV10, from cells of slightly less and more volume with the shape and atoms relaxed, at 0 K", "program": "dft", "known_error": "In our tests of r²SCAN on nine mostly stiff crystals without moments, the gap's dE/d ln V was on average 1.0 eV from the measured one and its dE/dP 7 meV per GPa, though a soft crystal's error per GPa can be many times that."}, "notes": ["The slopes leave out spin–orbit coupling, which can change them.", "The remaining notes are on the crystal's structure and ground state.", "The gap in r²SCAN+rVV10 is typically 20 to 30% too narrow, by our tests."], "structure": {"cell": {"a": 6.27, "b": 7.654, "c": 7.998}, "sites": [["Ba", "2a", 0, 0, 0], ["Au", "4j", 0, 0.5, 0.1807], ["Si", "2c", 0, 0, 0.5], ["S", "8k", 0.1894, 0.1667, 0.6567]], "relaxed_in": "r²SCAN+rVV10", "starting_structure": "a calculated one, made by putting other elements into a structure from the Materials Project or the Crystallography Open Database and relaxing it with the learned potential PET-OMat"}, "values": {"gap_slope_with_pressure_meV_per_GPa": -129, "gap_slope_with_log_volume_eV": 4.73, "least_direct_gap_slope_with_log_volume_eV": 5.6, "hydrostatic_bulk_modulus_GPa": 36.7}, "ground_state": {"method": "r²SCAN+rVV10", "program": "dft", "energy_above_hull_meV_per_atom": 29, "band_gap_eV": 1.13, "band_gap_with_spin_orbit_eV": 1.08, "magnetic_order": "none"}, "notes_on_the_results": {"notes": ["With 2% less and more volume (steps of 0.02 in ln V), and the shape and atoms relaxed, the pressure changes by +0.77 and −0.70 GPa, which is a bulk modulus of 36.7 GPa. Each 1% of volume changes a by 0.06%, b by 0.63% and c by 0.31%.", "The r²SCAN+rVV10 gap changes by −96 meV when squeezed and by +93 meV when stretched, so dE/d ln V is 4.73 eV and dE/dP is −128.8 meV per GPa.", "The least direct gap changes by −116 meV when squeezed and by +108 meV when stretched, so its dE/d ln V is 5.60 eV and its dE/dP is −152.6 meV per GPa."]}, "run_times": {"this_property": ["r²SCAN+rVV10 relaxation in a fixed cell, 8 runs (8 atoms, 6×6×6 k-mesh): from 8 s (1 step) to 15 s (4 steps) on 16 vCPUs (AMD EPYC), summing to 96 s.", "r²SCAN+rVV10 single point with band energies, 3 runs (8 atoms, 45 k-points, bands at 37 k-points): 12 to 14 s each on 4 vCPUs (AMD EPYC), summing to 40 s.", "Together these used 28 vCPU-minutes."]}}